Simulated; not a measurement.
{"formula": "KTcP", "space_group": "P4/nmm", "property": "plasma frequency and Fermi velocity", "method": {"name": "r²SCAN+rVV10", "program": "The DFT code and BoltzTraP2 26.3.1", "known_error": "In our tests on 28 metals, its plasma frequencies missed the measured ones by 13% in the median and were mostly too high, most of all in the magnets Fe and FeSn, at 1.7 and 2.6 times the measured."}, "notes": ["BoltzTraP2 interpolated the bands from 315 irreducible k-points. The sums over the Fermi surface are at 300 K, without spin–orbit coupling. The plasma frequency is Drude's, unscreened. All electrons are taken to have one mean free path λ, which isn't calculated. Correlations that make electrons heavier are left out."], "structure": {"origin_choice": 2, "cell": {"a": 3.934, "c": 10.404}, "sites": [["K", "2c", 0.25, 0.25, 0.2917], ["Tc", "2a", 0.75, 0.25, 0], ["P", "2c", 0.25, 0.25, 0.8713]], "relaxed_in": "r²SCAN+rVV10", "starting_structure": "a calculated one from the Open Quantum Materials Database"}, "values": {"plasma_frequency_eV": 3.31, "rms_fermi_velocity_1e5_m_per_s": 4.17, "resistivity_times_mean_free_path_1e-16_ohm_m2": 19.9, "lowest_plasma_frequency_eV": 1.71, "highest_plasma_frequency_eV": 3.87, "resistivity_times_mean_free_path_along_best_axis_1e-16_ohm_m2": 15.0, "resistivity_times_mean_free_path_along_worst_axis_1e-16_ohm_m2": 57.7}, "ground_state": {"method": "r²SCAN+rVV10", "program": "dft", "energy_above_hull_meV_per_atom": 16, "magnetic_order": "none"}, "notes_on_the_results": {"notes": ["The plasma frequency is 3.87 eV in the ab plane and 1.71 along c, with a root mean square of 3.31. On their own k-mesh, these sums have 0.65 states per eV and atom at the Fermi level.", "The resistivity times λ is 15.0 × 10⁻¹⁶ Ω m² in the ab plane and 57.7 along c, with a harmonic mean of 19.9."]}, "run_times": {"this_property": ["r²SCAN+rVV10 single point with band energies (6 atoms, 294 k-points, bands at 56 k-points): 16 s on 4 vCPUs (Intel Xeon).", "r²SCAN+rVV10 single point with band energies, 4 runs (6 atoms, 294 k-points): from 5 s (bands at 140 k-points) to 9 s (bands at 320 k-points) on 16 vCPUs (Intel Xeon), summing to 32 s.", "BoltzTraP2, band interpolation and Boltzmann transport, 3 runs (6 atoms, 6 bands): from 3 s (56 irreducible k-points) to 5 s (315 irreducible k-points) on 4 vCPUs (AMD EPYC), summing to 13 s.", "Together these used 10 vCPU-minutes."]}}